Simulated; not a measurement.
{"formula": "KPb2Cl5", "space_group": "P2_1/c", "property": "the optical frequencies, with the atoms that move in each", "method": {"name": "lattice dynamics at Γ, starting from the crystal as relaxed in revTPSS", "program": "VASP 6.6.1", "run_in": "revTPSS", "as_run": ["VASP calculated the vibrations at Γ from displacements in revTPSS, for the relaxed crystal."], "in_general": "The harmonic frequencies at the zone centre of the primitive cell are calculated in the ground state's own method and magnetic order, for a metal or an insulator. They leave out the longitudinal shift, anharmonicity and the rest of the zone, so they can't show that a crystal is stable. Against 15 or more crystals' measurements, r²SCAN's and HSE06's highest frequency was typically 2 or 3% off, more if soft. Our DFT code gives the force constants, or VASP the forces on displaced atoms, from which our own scripts take them. The scripts impose the crystal's symmetry and the acoustic sum rule, and find the modes."}, "notes": ["VASP calculated the vibrations at Γ from displacements in revTPSS, for the relaxed crystal."], "values": {"lowest_optical_vibration_at_Γ_in_cm⁻¹": 22, "highest_vibration_at_Γ_without_the_longitudinal_shift_in_cm⁻¹": 210}, "structure": {"cell": {"a": 8.903, "b": 7.95, "c": 12.625, "beta": 89.95}, "sites": [["K", "4e", 0.0089, 0.0444, 0.3293], ["Pb", "4e", 0.2479, 0.5686, 0.4938], ["Pb", "4e", 0.506, 0.011, 0.3233], ["Cl", "4e", 0.0389, 0.171, 0.0868], ["Cl", "4e", 0.269, 0.6919, 0.7201], ["Cl", "4e", 0.2775, 0.1583, 0.8142], ["Cl", "4e", 0.2786, 0.5437, 0.9981], ["Cl", "4e", 0.4576, 0.1642, 0.1008]], "relaxed_in": "revTPSS", "starting_structure": "a measured one from the Crystallography Open Database"}, "notes_on_the_results": {"notes": ["Optical vibrations at Γ in cm⁻¹, each with the element that has the largest share of its kinetic energy: 22 (82% Pb), 32 (76% Pb), 34 (81% Pb), 36 (87% Pb), 37 (82% Pb), 37 (88% Pb), 38 (86% Pb), 39 (72% Pb), 40 (53% Pb), 43 (56% Pb), 43 (71% Pb), 43 (71% Pb), 47 (64% Pb), 48 (69% Pb), 50 (58% Pb), 51 (72% Pb), 55 (62% Pb), 55 (70% Pb), 59 (50% Pb), 61 (50% Cl), 63 (71% Pb), 64 (50% Pb), 65 (49% Pb), 69 (61% Cl), 70 (48% Pb), 72 (38% Pb), 73 (39% K), 74 (58% Cl), 76 (77% Cl), 79 (64% Cl), 82 (59% Pb), 85 (47% K), 85 (59% Cl), 85 (61% K), 86 (48% Pb), 86 (63% Cl), 92 (49% K), 96 (56% Cl), 97 (56% K), 99 (53% Cl), 99 (77% Cl), 99 (65% K), 100 (77% Cl), 103 (52% K), 105 (82% Cl), 106 (52% Cl), 106 (93% Cl), 107 (62% Cl), 110 (78% Cl), 110 (94% Cl), 111 (51% Cl), 112 (86% Cl), 119 (48% Cl), 120 (87% Cl), 121 (88% Cl), 121 (65% Cl), 121 (98% Cl), 123 (94% Cl), 126 (96% Cl), 126 (92% Cl), 127 (96% Cl), 128 (81% Cl), 130 (93% Cl), 132 (92% Cl), 133 (97% Cl), 136 (95% Cl), 139 (99% Cl), 141 (91% Cl), 143 (96% Cl), 146 (97% Cl), 146 (93% Cl), 148 (87% Cl), 150 (99% Cl), 151 (99% Cl), 151 (91% Cl), 154 (94% Cl), 157 (97% Cl), 157 (96% Cl), 158 (94% Cl), 159 (98% Cl), 165 (91% Cl), 168 (95% Cl), 169 (96% Cl), 170 (96% Cl), 180 (95% Cl), 187 (96% Cl), 191 (94% Cl), 192 (98% Cl), 198 (94% Cl), 202 (97% Cl), 205 (94% Cl), 208 (96% Cl), 210 (99% Cl). In a polar crystal these are the transverse frequencies.", "Each element's frequency in cm⁻¹, if one of its atoms moved in every primitive cell, all in step, with the other atoms held, as a root mean square over sites and directions: K 90, Pb 67 and Cl 135. The root mean square of all the frequencies at Γ, with the three acoustic ones as zero, is 117 cm⁻¹."]}, "run_times": {"this_calculation": ["VASP, revTPSS forces in one displaced cell for Γ phonons, 48 runs (32 atoms, 12 k-points): 5.3 to 14 min each on 16 vCPUs, summing to 7.1 h."]}}